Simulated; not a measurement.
{"formula": "La2InBi4", "space_group": "P-4m2", "property": "orbital make-up of the electronic states", "method": {"name": "r²SCAN+rVV10, with Löwdin's projections of the states", "program": "our DFT code", "known_error": "In our tests on 61 crystals, our DFT code and VASP agreed within 0.05 eV on a centre and 1 point on a share nine times in ten, but another choice of orbitals often changes a share by 10 to 60% of itself, and typically moves a centre by 0.1 eV, or by 0.3 for an early metal's d and 0.7 for a metal's p."}, "notes": ["Our DFT code projects the states on free atoms' orbitals, made orthogonal by Löwdin's method, and our own script averages over energy, so counts and shares are approximate.", "A shell's centre is the mean energy of the middle 80% of its filled states, over all its element's atoms, and its marks are the means around their 10% and 90% points. Its count includes its share of the bonds, so a formally empty shell has one too.", "Energies are from the Fermi level, and states are counted down to −12 eV, or −17 for La 5d, In 5s, In 5p, Bi 6s and Bi 6p. A shell may have gaps between its marks, so its centre is a mean and needn't be a level. Weight in a distant band can pull a mark far out, and the centre too.", "Densities of states are of both spins, and are converged to about 5%, except beside narrow peaks and in dips. Those at the Fermi level are averaged over about 0.1 eV, so beside a steep edge they take in its tail.", "The rest of the states lies in shells that aren't named, such as most elements' outer s, or in no orbital, as between the atoms. Most metals' empty p shells aren't projected on, so their neighbours' counts and shares take in part of that weight.", "The d shell of La is wide enough to take in part of the neighbours' states, so its weight in the filled states and at the Fermi level can be too high.", "The f shell of La is empty in the free atom, so its count is mixed in from other states, and its weight in the filled states and at the Fermi level depends much on the projection.", "These states are calculated without spin–orbit coupling, which would split Bi 6p and In 5p."], "values": {"filled_shells": {"La 5d": {"electrons_per_atom": 2.1, "centre_eV": null, "lower_mark_eV": null, "upper_mark_eV": -0.9}, "La 4f": {"electrons_per_atom": 0.2, "centre_eV": -1.63, "lower_mark_eV": -4.5, "upper_mark_eV": -0.4}, "In 5s": {"electrons_per_atom": 1.2, "centre_eV": -6.31, "lower_mark_eV": -9.9, "upper_mark_eV": -4.1}, "In 5p": {"electrons_per_atom": 1.9, "centre_eV": null, "lower_mark_eV": null, "upper_mark_eV": -1.5}, "Bi 6s": {"electrons_per_atom": 1.7, "centre_eV": -11.06, "lower_mark_eV": -12.0, "upper_mark_eV": -7.7}, "Bi 6p": {"electrons_per_atom": 3.3, "centre_eV": -2.6, "lower_mark_eV": -5.0, "upper_mark_eV": -1.1}}, "states_at_the_fermi_level_per_eV_per_atom": 0.26, "mean_states_per_eV_per_atom_in_ranges_from_the_fermi_level": {"−1.5 to 0 eV": 0.36, "−0.3 to 0 eV": 0.23, "0 to 0.3 eV": 0.47, "0 to 1.5 eV": 0.93}, "shares_at_the_fermi_level_percent": {"La 5d": 37, "Bi 6p": 37, "La 4f": 7, "In 5s": 6, "Bi 6s": 5, "In 5p": 4, "the rest": 4}, "states_at_the_fermi_level_per_eV_per_atom_of_its_element": {"La 5d": 0.34, "La 4f": 0.062, "In 5s": 0.11, "In 5p": 0.079, "Bi 6s": 0.021, "Bi 6p": 0.17}}, "structure": {"cell": {"a": 4.602, "c": 10.811}, "sites": [["La", "2g", 0, 0.5, 0.2653], ["In", "1a", 0, 0, 0], ["Bi", "1c", 0.5, 0.5, 0.5], ["Bi", "1d", 0, 0, 0.5], ["Bi", "2g", 0, 0.5, 0.8256]], "relaxed_in": "r²SCAN+rVV10", "starting_structure": "a calculated one, made by putting other elements into a structure from the Materials Project or the Crystallography Open Database and relaxing it with the learned potential PET-OMat"}, "ground_state": {"method": "r²SCAN+rVV10", "program": "our DFT code", "energy_above_hull_meV_per_atom": 14, "magnetic_order": "none"}, "notes_on_the_results": {"notes": ["Part of La 5d lies far down, among the s bands, which pull its lower mark down to −8.6 eV, and can pull its centre too, which comes out at −2.61 eV, so neither is given as a value.", "Part of In 5p lies far down, among the s bands, which pull its lower mark down to −11.2 eV, and can pull its centre too, which comes out at −3.84 eV, so neither is given as a value.", "Within 1.5 eV of the Fermi level the density of states, per eV and atom and averaged over about 0.1 eV, is highest (3.24) at the upper end of that range. Within 1.5 eV of the Fermi level it is lowest (0.12) at −0.70 eV.", "The remaining notes are on the crystal's structure and ground state.", "Spin–orbit coupling takes the ground state's density of states at the Fermi level from 0.26 to 0.35 per eV per atom."]}, "run_times": {"this_property": ["Our DFT code, r²SCAN+rVV10 single point with density of states (7 atoms, 256 k-points, 1,176-point k-mesh for the density of states): 33 s on 16 vCPUs (AMD EPYC)."]}}